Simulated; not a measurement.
{"formula": "Sc2SiO5", "space_group": "C2/c", "property": "Bader charges", "method": {"name": "r²SCAN, with Bader's analysis of the density", "program": "our DFT code", "known_error": "In our tests on over 100 crystals, our DFT code's and VASP's mean charges of an element differed by 0.01 e in the median, and by about 0.3 e at most, in perchlorates, where our DFT code's match a calculation with all the electrons."}, "notes": ["Sites are numbered by element in the order of the structure's list, and are given only where an element's atoms differ by 0.05 e or more.", "A Bader charge is not an oxidation state: in a salt it's usually smaller, and in an alloy it also counts how the atoms share the space.", "Our own script averages the atoms' charges, and gives any maximum of the density on a bond between two like atoms of a non-metal or metalloid to those atoms.", "The remaining notes are on the crystal's structure and ground state.", "The gap in r²SCAN is typically 20 to 30% too narrow, by our tests."], "values": {"mean_charges_e": {"Sc": 2.15, "Si": 3.32, "O": -1.52}, "charges_of_unlike_sites_e": {"O1": -1.35, "O2": -1.56, "O3": -1.57, "O4": -1.57, "O5": -1.56}, "mean_basin_volumes_Å3": {"Sc": 8.8, "Si": 2.7, "O": 14.7}}, "structure": {"cell": {"a": 13.664, "b": 6.426, "c": 9.966, "beta": 121.01}, "sites": [["Sc", "8f", 0.0452, 0.2455, 0.4872], ["Sc", "8f", 0.1409, 0.1172, 0.8445], ["Si", "8f", 0.1812, 0.4024, 0.309], ["O", "8f", 0.0137, 0.0956, 0.8927], ["O", "8f", 0.0814, 0.4718, 0.1346], ["O", "8f", 0.1294, 0.2046, 0.3549], ["O", "8f", 0.2021, 0.156, 0.6878], ["O", "8f", 0.2025, 0.4164, 0.934]], "relaxed_in": "r²SCAN", "starting_structure": "a calculated one from the Materials Project"}, "ground_state": {"method": "r²SCAN", "program": "our DFT code", "energy_above_hull_meV_per_atom": 15, "magnetic_order": "none"}, "run_times": {"this_property": ["Our DFT code, r²SCAN single point with Bader charges (32 atoms, 120 k-points): 15 s on 16 vCPUs (AMD EPYC)."]}}